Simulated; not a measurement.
{"formula": "ZrSe2", "space_group": "P-3m1", "property": "relaxed structure and ground state", "method": {"name": "vdW-DF2", "program": "VASP 6.6.1", "in_general": "The crystal is relaxed with density functional theory in VASP, a plane-wave PAW code, using vdW-DF2, a nonlocal van der Waals functional, with spin. DFT starts from a learned potential's guess (PET-MAD or PET-OMat) where that lies near the starting structure, and from the starting structure too where the guess goes far. A few collinear magnetic orders are tried wherever a moment survives, and the relaxation keeps the starting symmetry unless such an order lowers it. All this is at 0 K, for perfectly ordered crystals, without zero-point energy, spin–orbit coupling or a Hubbard U. VASP gives the energies, forces and stresses, and our own optimiser moves the atoms and the cell, with the stress corrected for the finite cutoff."}, "values": {"volume_Å3_per_atom": 28.5, "density_g_per_cm3": 4.84, "formation_energy_eV_per_atom": -1.38, "band_gap_eV": 0.57, "least_direct_gap_eV": 1.08, "magnetic_order": "none"}, "structure": {"cell": {"a": 3.917, "c": 6.436}, "sites": [["Zr", "1a", 0, 0, 0], ["Se", "2d", "1/3", "2/3", 0.2471]], "relaxed_in": "vdW-DF2", "starting_structure": "a calculated one from the Materials Project", "before_relaxation": {"space_group": "P-3m1", "cell": {"a": 3.811, "c": 6.4}, "sites": [["Zr", "1a", 0, 0, 0], ["Se", "2d", "1/3", "2/3", 0.2441]]}}, "notes_on_the_results": {"notes": ["Relaxed ZrSe₂: space group P-3m1, 3 atoms in the primitive cell, 28.50 Å³ per atom, 4.84 g/cm³", "Neighbours: Zr has 6 Se at 2.76 Å [ZrSe₆ octahedron]. Se has 3 Zr at 2.76 Å. The shortest Zr–Zr distance is 3.92 Å.", "The strongest bonds, judged by their lengths, form layers, and the shortest contact between those is Se–Se at 3.96 Å.", "Formation energy: −1.380 eV per atom, from hcp Zr (space group P6_3/mmc) and trigonal Se (space group P3_121).", "Magnetism: no moments survive from a start with parallel spins.", "Band gap (vdW-DF2): 0.57 eV, indirect, from a point near k = (0.06, 0.01, 0) to L. The least direct gap is 1.08 eV, at Γ. Here k is in the reciprocal axes of the conventional cell."]}, "run_times": {"this_calculation": ["VASP, vdW-DF2 single point, 2 runs (3 atoms): 19 s (75 k-points, spin-polarised, light settings) and 39 s (288 k-points) on 16 vCPUs.", "The learned potential PET-OMat, finite-difference Hessian to precondition DFT's relaxation, 2 runs (3 atoms): 12 s each on 4 vCPUs (AMD EPYC).", "VASP, vdW-DF2 relaxation, 2 runs (3 atoms): 58 s (144 k-points, 5 steps) and 73 s (288 k-points, 3 steps) on 16 vCPUs (AMD EPYC).", "VASP, vdW-DF2 single point with band energies (3 atoms, 288 k-points, bands at 259 k-points): 50 s on 16 vCPUs (AMD EPYC).", "Together these used 65 vCPU-minutes."]}}